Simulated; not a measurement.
{"formula": "Rb2USe2S2", "space_group": "Immm", "property": "relaxed structure and formation energy", "method": {"name": "r²SCAN+rVV10", "program": "dft", "known_error": "On compounds of Pa to Cm in our tests, with or without rVV10, it missed over 50 measured formation enthalpies by 0.07 to 0.08 eV per atom and 147 volumes by 2.2% on average. Its competing phases and elements may have used any of our builds. Put on one zero, their energies agreed within 0.13 meV per atom in nine of ten, but about one magnetic run in fifty ended in another state."}, "notes": ["A learned potential took the relaxation's first steps, and DFT finished it. No distortion of lower symmetry was looked for, except any that an order of spins or orbitals brings, so the crystal may be unstable against one.", "The values with spin–orbit coupling rest on a further run, with no atom moved. All the others leave it out. With Pa to Cm we haven't tested the coupling's effect on the formation energy against measurement, and it can differ much between functionals and between programs.", "The hull is built from a list of measured and predicted phases of these elements, in the same method. Most of those were relaxed by a learned potential and then loosely by DFT, which in a few left the potential's cell as it was.", "In our tests the cohesive energies of Th to Cm missed by up to 1 eV per atom.", "The formation energy is relative to bcc Rb, α-U, trigonal Se and orthorhombic S₈.", "Our list of phases has no other structure of this formula, so none was compared.", "Uranium has no stable isotope, so this crystal is radioactive.", "Its two gaps alone don't show whether spin–orbit coupling has inverted the bands.", "With spin–orbit coupling a gap in r²SCAN+rVV10 is usually too narrow, unless the bands are inverted, so it needn't be nearer the real one than the gap without."], "caution": "Some of these results are doubtful; see the notes after them.", "structure": {"cell": {"a": 4.213, "b": 7.128, "c": 14.601}, "sites": [["Rb", "4i", 0, 0, 0.3385], ["U", "2b", 0, 0.5, 0.5], ["Se", "4g", 0, 0.2515, 0], ["S", "4j", 0.5, 0, 0.1658]], "relaxed_in": "r²SCAN+rVV10", "before_relaxation": {"source": "a calculated one from the Alexandria database", "space_group": "Immm", "cell": {"a": 4.266, "b": 7.284, "c": 14.881}, "sites": [["Rb", "4i", 0, 0, 0.337], ["U", "2b", 0, 0.5, 0.5], ["Se", "4g", 0, 0.2467, 0], ["S", "4j", 0.5, 0, 0.1636]]}}, "values": {"formation_energy_eV_per_atom": -1.361, "energy_above_hull_meV_per_atom": 99, "cohesive_energy_eV_per_atom": 4.11, "band_gap_eV": 0.52, "gap_is_direct": false, "least_direct_gap_eV": 0.62, "density_g_per_cm3": 4.78, "volume_Å3_per_atom": 31.32, "magnetic_order": "none", "formation_energy_with_spin_orbit_eV_per_atom": -1.384, "band_gap_with_spin_orbit_eV": 0.29, "least_direct_gap_with_spin_orbit_eV": 0.4, "dimensions_of_bonding": 3, "is_polar": false, "nearest_neighbours_Å": {"U–S": 2.42, "U–Se": 2.77, "Rb–S": 3.29}, "neighbours": {"Rb": "4 S (2 at 3.29 and 2 at 3.56 Å) and 4 Se at 3.62 Å", "U": "2 S at 2.42 Å (180° apart) and 4 Se at 2.77 Å [US₂Se₄ octahedron, angles 81 to 99°]", "Se": "2 U at 2.77 Å (99° apart) and 4 Rb at 3.62 Å", "S": "1 U at 2.42 Å and 4 Rb (2 at 3.29 and 2 at 3.56 Å)"}, "lowest_mixture_of_other_formulas": [{"formula": "RbUS3", "space_group": "Pm-3m", "share_of_atoms": 0.476, "formation_energy_eV_per_atom": -1.635, "structure_is_from": "Alexandria"}, {"formula": "Rb3USe4", "space_group": "P2/c", "share_of_atoms": 0.312, "formation_energy_eV_per_atom": -1.481, "structure_is_from": "Alexandria"}, {"formula": "Rb2Se3", "space_group": "Cmc2_1", "share_of_atoms": 0.173, "formation_energy_eV_per_atom": -0.967, "structure_is_from": "the Materials Project"}, {"formula": "RbU2Se6", "space_group": "Immm", "share_of_atoms": 0.039, "formation_energy_eV_per_atom": -1.368, "structure_is_by_analogy": true}], "energy_above_that_mixture_meV_per_atom": 99}, "notes_on_the_results": {"notes": ["With a gap as narrow as this crystal's, r²SCAN+rVV10 can put the wrong valley lowest, as it does in Ge.", "Through its 4 Se and 2 S, U shares edges with 2 U. That count leaves out Rb.", "No moments survive from a start with parallel spins.", "The band gap is indirect, from the zone-boundary point k = (0, 0, 1) to the zone-boundary point k = (0.5, 0.5, 0). The least direct gap lies at the zone-boundary point k = (0.5, 0.5, 0). Here k is in the reciprocal axes of the conventional cell.", "At its size, the gap in r²SCAN+rVV10 is typically 20 to 40% too narrow, by our tests, and can be under half the real one."]}, "run_times": {"relaxation_and_ground_state": ["The learned potential PET-OMat, first guess at the structure, which DFT may not use (7 atoms): 9 s on 4 vCPUs (AMD EPYC).", "r²SCAN+rVV10 single point, 4 runs (7 atoms): from 19 s (48 k-points) to 32 s (200 k-points) on 4 vCPUs (Intel Xeon), summing to 99 s.", "r²SCAN+rVV10 relaxation (7 atoms, 80 k-points, 6 steps): 3.6 min on 4 vCPUs (Intel Xeon).", "r²SCAN+rVV10 single point with band energies (7 atoms, 120 k-points, bands at 117 k-points): 11 s on 16 vCPUs (Intel Xeon).", "r²SCAN+rVV10 single point with band energies (7 atoms, 120 k-points, bands at 19 k-points): 19 s on 4 vCPUs (Intel Xeon).", "r²SCAN+rVV10+SOC single point with band energies, 2 runs (7 atoms, 48 k-points): 13 s (bands at 9 k-points) and 15 s (with a search for the band edges over many further k-points) on 16 vCPUs (Intel Xeon).", "Together these used 33 vCPU-minutes."]}}